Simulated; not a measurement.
{"formula": "CaLu2O4", "space_group": "Cmcm", "property": "Raman spectrum", "method": {"name": "harmonic modes at Γ, from force constants, Born charges and Raman tensors by perturbation theory in r²SCAN, with Placzek's formula for a powder's areas at 532 nm and 300 K, off resonance", "program": "The DFT code, with our own scripts for the modes, their symmetries and their areas", "known_error": "In our tests on 40 insulators, half of 110 measured Raman lines were met within 1.4%, and nine in ten within 7%; the line of largest area was the one that is measured strongest in 8 of 10 crystals (whose spectra we took from memory), and no efficiency was set against a measured one."}, "notes": ["Strongest means of largest area. Widths aren't calculated, and a narrow line may stand taller.", "Only a few kinds of bond are examined in naming a mode's motion, so it may also stretch others.", "The remaining notes are on the crystal's structure and ground state.", "The gap in r²SCAN is typically 20 to 30% too narrow, by our tests."], "values": {"lines_allowed_by_symmetry": 18, "strongest_line_cm-1": 377, "strongest_line_percent_of_area": 32, "strongest_line_efficiency_1e-9_per_cm_per_sr": 35, "total_efficiency_1e-9_per_cm_per_sr": 110, "lines": [{"frequency_cm-1": 87, "symmetry": "B2g", "area_percent_of_strongest": 8, "kinetic_energy_and_motion": "Lu 99%"}, {"frequency_cm-1": 88, "symmetry": "B1g", "area_percent_of_strongest": "<1", "kinetic_energy_and_motion": "Lu 97%"}, {"frequency_cm-1": 124, "symmetry": "B1g", "area_percent_of_strongest": 9, "kinetic_energy_and_motion": "Ca 82%, O 16%"}, {"frequency_cm-1": 125, "symmetry": "B3g", "area_percent_of_strongest": 3, "kinetic_energy_and_motion": "Lu 96%"}, {"frequency_cm-1": 142, "symmetry": "Ag", "area_percent_of_strongest": 7, "kinetic_energy_and_motion": "Lu 64%, Ca 28%"}, {"frequency_cm-1": 166, "symmetry": "Ag", "area_percent_of_strongest": 6, "kinetic_energy_and_motion": "Lu 99%"}, {"frequency_cm-1": 193, "symmetry": "B3g", "area_percent_of_strongest": 2, "kinetic_energy_and_motion": "Lu 91%"}, {"frequency_cm-1": 201, "symmetry": "B3g", "area_percent_of_strongest": 11, "kinetic_energy_and_motion": "Ca 86%"}, {"frequency_cm-1": 285, "symmetry": "Ag", "area_percent_of_strongest": 5, "kinetic_energy_and_motion": "Ca 67%, Lu 32%"}, {"frequency_cm-1": 312, "symmetry": "B1g", "area_percent_of_strongest": 47, "kinetic_energy_and_motion": "O 84%, Ca 16%; stretches Ca–O"}, {"frequency_cm-1": 377, "symmetry": "Ag", "area_percent_of_strongest": 100, "kinetic_energy_and_motion": "O 93%; stretches Lu–O and Ca–O"}, {"frequency_cm-1": 378, "symmetry": "B2g", "area_percent_of_strongest": 30, "kinetic_energy_and_motion": "O 99%; stretches Lu–O"}, {"frequency_cm-1": 383, "symmetry": "B3g", "area_percent_of_strongest": 1, "kinetic_energy_and_motion": "O 98%; stretches Lu–O"}, {"frequency_cm-1": 384, "symmetry": "B1g", "area_percent_of_strongest": 27, "kinetic_energy_and_motion": "O 99%; stretches Lu–O"}, {"frequency_cm-1": 418, "symmetry": "B3g", "area_percent_of_strongest": 6, "kinetic_energy_and_motion": "O 99%; stretches Lu–O and Ca–O"}, {"frequency_cm-1": 436, "symmetry": "Ag", "area_percent_of_strongest": 21, "kinetic_energy_and_motion": "O 99%; stretches Lu–O"}, {"frequency_cm-1": 507, "symmetry": "Ag", "area_percent_of_strongest": 26, "kinetic_energy_and_motion": "O 98%; stretches Ca–O and Lu–O"}, {"frequency_cm-1": 625, "symmetry": "B3g", "area_percent_of_strongest": 5, "kinetic_energy_and_motion": "O 94%; stretches Lu–O"}], "optical_modes_by_where_symmetry_allows_them": {"Raman": "6Ag + 4B1g + 2B2g + 6B3g", "infrared": "7B1u + 7B2u + 4B3u", "neither Raman nor infrared": "3Au"}, "mean_electronic_permittivity": 3.96}, "structure": {"cell": {"a": 3.231, "b": 10.742, "c": 10.746}, "sites": [["Ca", "4c", 0, 0.1129, 0.25], ["Lu", "8f", 0, 0.3675, 0.074], ["O", "4a", 0, 0, 0], ["O", "4c", 0, 0.4622, 0.25], ["O", "8f", 0, 0.267, 0.6127]], "relaxed_in": "r²SCAN", "starting_structure": "a guess, made by putting other elements into a known structure and scaling its cell"}, "ground_state": {"method": "r²SCAN", "program": "dft", "energy_above_hull_meV_per_atom": 44, "magnetic_order": "none"}, "notes_on_the_results": {"notes": ["A spectrum might not resolve the strongest and the line at 377.6 cm⁻¹. As one line, they would have an efficiency of 45.5 × 10⁻⁹ per cm and steradian, but only vibrations that symmetry makes equal count as one line here.", "In the vibration at 377 cm⁻¹, with the largest move of an atom taken as 0.1 Å, the first-order changes of length include −0.05 to +0.06 Å for Lu–O (2.15 to 2.30 Å long, and changing most at 2.21) and −0.05 to +0.08 Å for Ca–O (2.29 to 2.54 Å long, and changing most at 2.29).", "For the three strongest lines, the sites with at least 15% of the kinetic energy are: O3 (58%) and O2 (35%) in the Ag line at 377 cm⁻¹; O2 (83%) and Ca (16%) in the B1g line at 312 cm⁻¹; O3 (99%) in the B2g line at 378 cm⁻¹. An element's sites are numbered in the structure's order.", "A separate calculation of its harmonic spectrum, by frozen waves, found no imaginary mode at its own wavevectors.", "The remaining notes are on the crystal's structure and ground state.", "Another structure of this formula, a measured one (COD 2002246) in space group Pnma, lies 12 meV per atom below the crystal."]}, "run_times": {"this_property": ["r²SCAN DFPT Γ-point phonons, permittivity and Born charges with their ground state (14 atoms, 80 k-points, further k-points of its own for the field's response): 24 s on 16 vCPUs (AMD EPYC).", "r²SCAN DFPT Raman tensors and χ⁽²⁾ with their ground state (14 atoms, 50 k-points, 243-point k-mesh for the density and further k-points of its own for the field's response): 2.6 min on 16 vCPUs (Intel Xeon).", "Together these used 47 vCPU-minutes."]}}